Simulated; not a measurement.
{"formula": "Ag2SiF6", "space_group": "C2/m", "property": "Seebeck coefficient against doping and temperature", "of": {"carriers": "electrons"}, "method": {"name": "Boltzmann equation at a constant relaxation time, on r²SCAN's bands with spin–orbit coupling", "program": "The DFT code and BoltzTraP2 26.3.1", "known_error": "In our only tests with gaps over 1 eV in r²SCAN, on three oxides and TiCoSb, whose gaps reach 2.2 eV, it fell short of all 14 measured coefficients, typically by a third."}, "notes": ["BoltzTraP2 interpolated the bands from 179 k-points that symmetry leaves distinct, and misses further points near the edges by about 1 meV.", "Each mass is that of one parabolic band with as many electrons and the same conductivity or Seebeck coefficient.", "The values without an axis are for grains of all orientations side by side. In so low a symmetry the axes are the conductivity's principal ones, which are found anew at each doping and temperature.", "While one sign of carrier conducts, the coefficient depends on how the relaxation time changes with energy, and not on its length. The second set of values has scattering in proportion to the density of states, which in doped crystals missed measurements by more, nearly always falling short, and sometimes had the wrong sign.", "The highest power factor is sought among the dopings of 10¹⁷ to 10²¹ per cm³ that give the coefficient the carriers' own sign, and leave the Fermi level within 0.5 eV of the gap.", "Doping only moves the Fermi level in the static crystal's bands, which is crude at 10²¹ per cm³. Phonon drag and polarons are left out, and whether the crystal can be so doped or so heated isn't calculated.", "The remaining notes are on the crystal's structure and ground state.", "r²SCAN puts Cu's and Ag's filled d levels too high, so such a compound's gap is typically 1 to 2 eV too narrow, and can close."], "caution": "Some of these results are doubtful; see the notes after them.", "structure": {"cell": {"a": 9.437, "b": 5.348, "c": 5.894, "beta": 128.36}, "sites": [["Ag", "4i", 0.222, 0, 0.7162], ["Si", "2a", 0, 0, 0], ["F", "4i", 0.219, 0, 0.3042], ["F", "8j", 0.048, 0.2238, 0.8531]], "relaxed_in": "r²SCAN", "starting_structure": "a calculated one from the Alexandria database"}, "values": {"net_doping_per_cm3": [1e+18, 1e+19, 1e+20, 1e+21], "seebeck_coefficient_microvolt_per_K": {"300 K": [-419, -227, -76, null], "600 K": [-509, -313, -135, null], "900 K": [-562, -365, -179, null]}, "seebeck_coefficient_with_scattering_by_density_of_states_microvolt_per_K": {"300 K": [-370, -184, -51, null], "600 K": [-461, -267, -99, null], "900 K": [-514, -317, -137, null]}, "seebeck_coefficient_by_axis_microvolt_per_K": {"best conducting": {"300 K": [-419, -227, -76, null], "600 K": [-509, -313, -135, null], "900 K": [-562, -365, -178, null]}, "second": {"300 K": [-419, -227, -76, null], "600 K": [-509, -313, -135, null], "900 K": [-562, -365, -178, null]}, "third": {"300 K": [-419, -227, -76, null], "600 K": [-509, -313, -135, null], "900 K": [-562, -365, -179, null]}}, "conductivity_over_relaxation_time_1e18_per_ohm_m_s": {"300 K": [0.05, 0.5, 4.8, null], "600 K": [0.049, 0.49, 4.8, null], "900 K": [0.048, 0.48, 4.7, null]}, "conductivity_over_relaxation_time_by_axis_1e18_per_ohm_m_s": {"best conducting": {"300 K": [0.055, 0.55, 5.4, null], "600 K": [0.054, 0.54, 5.3, null], "900 K": [0.053, 0.53, 5.2, null]}, "second": {"300 K": [0.048, 0.48, 4.7, null], "600 K": [0.047, 0.47, 4.6, null], "900 K": [0.046, 0.46, 4.5, null]}, "third": {"300 K": [0.046, 0.46, 4.5, null], "600 K": [0.045, 0.45, 4.5, null], "900 K": [0.045, 0.45, 4.4, null]}}, "fermi_level_above_the_conduction_band_bottom_eV": {"300 K": [-0.06, 0.01, 0.13, null], "600 K": [-0.18, -0.05, 0.12, null], "900 K": [-0.31, -0.13, 0.09, null]}, "conductivity_mass_in_electron_masses": {"300 K": [0.57, 0.57, 0.58, null], "600 K": [0.58, 0.58, 0.59, null], "900 K": [0.59, 0.59, 0.6, null]}, "seebeck_mass_in_electron_masses": {"300 K": [0.56, 0.56, 0.57, null], "600 K": [0.56, 0.56, 0.57, null], "900 K": [0.57, 0.57, 0.57, null]}, "highest_power_factor_over_relaxation_time_1e10_W_per_m_K2_s": {"300 K": 3.1, "600 K": 8.7, "900 K": 16}, "doping_at_that_power_factor_per_cm3": {"300 K": 4e+19, "600 K": 1e+20, "900 K": 2e+20}, "seebeck_coefficient_at_that_power_factor_microvolt_per_K": {"300 K": -131, "600 K": -133, "900 K": -133}, "gap_of_these_bands_eV": 2.87}, "ground_state": {"method": "r²SCAN", "program": "dft", "energy_above_hull_meV_per_atom": 0, "magnetic_order": "none"}, "notes_on_the_results": {"notes": ["The bands have a gap of 2.87 eV, against a gap of 3.00 eV without spin–orbit coupling.", "Within 0.3 eV of their bottom, the conduction bands have minima at Γ (one valley).", "A null Seebeck coefficient at one doping is where the Fermi level would lie over 0.5 eV beyond the gap, which wasn't calculated.", "The remaining notes are on the crystal's structure and ground state.", "The crystal's relaxation began in space group P2_1/c with 18 atoms in the primitive cell, and ended within 0.03 Å of the higher symmetry of space group C2/m."]}, "run_times": {"this_property": ["r²SCAN+SOC single point with band energies, 3 runs (9 atoms, 75 k-points): from 5 s (bands at 42 k-points) to 19 s (bands at 82 k-points) on 16 vCPUs, summing to 37 s.", "BoltzTraP2, band interpolation and Boltzmann transport (9 atoms, 11 bands, 179 irreducible k-points): 10 s on 4 vCPUs (AMD EPYC).", "BoltzTraP2, band interpolation and search for valleys (9 atoms, 11 bands, 179 irreducible k-points): 4 s on 4 vCPUs (AMD EPYC).", "Together these used 11 vCPU-minutes."]}}